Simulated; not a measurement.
{"formula": "CrRh2Se4", "space_group": "C2/m", "property": "magnetic ground state among collinear orders", "method": {"name": "r²SCAN", "program": "dft", "known_error": "On metals of V to Ni other than oxides and halides in our tests, it told rightly whether a magnet has a net moment or is an antiferromagnet in 82 of 96, made strong magnets' net moments 14% too large on average, and gave moments to 13 of 22 that have no magnetic order."}, "notes": ["The moments are spins alone, and a site's is that within a sphere whose radius is about 0.4 of its atom's shortest bond.", "A label such as Se2 counts that element's sites, in the structure's order.", "Without a U, r²SCAN can turn an insulating sulfide or selenide with moments into a metal, as r²SCAN did GaV₄S₈ in our tests, though most such metals had no gap in HSE06 either.", "r²SCAN can give a metal moments that are too large, or that the real one lacks, and can choose the wrong order."], "caution": "Some of these results are doubtful; see the notes after them.", "structure": {"cell": {"a": 12.885, "b": 3.685, "c": 6.503, "beta": 119.03}, "sites": [["Cr", "2a", 0, 0, 0], ["Rh", "4i", 0.2582, 0, 0.2723], ["Se", "4i", 0.1315, 0, 0.4614], ["Se", "4i", 0.3672, 0, 0.0299]], "relaxed_in": "r²SCAN", "starting_structure": "a calculated one from the Materials Project"}, "values": {"magnetic_order": "antiferromagnetic", "kind_of_order_is_decided_in_this_method": true, "net_moment_μB_per_formula_unit": 0.0, "site_moments_μB": {"Cr": [3.29, -3.29], "Rh": [0.17, -0.17], "Se2": [0.05, -0.05]}, "list_of_orders": [{"order": "the ground state's order (spins opposed in none of the Cr–Cr pairs at 3.69 Å, all at 6.51 Å and all at 6.71 Å)", "energy_meV_per_magnetic_atom": -18.5}, {"order": "parallel spins", "energy_meV_per_magnetic_atom": 0}, {"order": "spins opposed in half of the Cr–Cr pairs at 3.69 Å, all at 6.51 Å and 1/4 at 6.71 Å", "energy_meV_per_magnetic_atom": 2.2}, {"order": "spins opposed in half of the Cr–Cr pairs at 3.69 Å, all at 6.51 Å and 3/4 at 6.71 Å", "energy_meV_per_magnetic_atom": 15.7}, {"order": "spins opposed in all of the Cr–Cr pairs at 3.69 Å, none at 6.51 Å and half at 6.71 Å", "energy_meV_per_magnetic_atom": 18.9}]}, "ground_state": {"method": "r²SCAN", "program": "dft", "energy_above_hull_meV_per_atom": 42}, "notes_on_the_results": {"notes": ["By their coarse meshes of k-points, the list's energies can be several meV off.", "Spins are parallel out to 3.68 Å, and opposed in all of the Cr–Cr pairs at 6.50 Å and in all at 6.70 Å.", "This is the lowest state found from ten collinear starts. The list's distances and energies, per Cr, are from rougher runs with fewer k-points, on the structure relaxed from parallel spins. With the two compared states relaxed and with the full k-points, this state lies 20 meV per Cr below parallel spins. The list leaves out further states, from +17.4 up."]}}